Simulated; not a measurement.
{"formula": "Co7Rh", "space_group": "P-6m2", "property": "relaxed structure and formation energy", "method": {"name": "r²SCAN", "program": "dft", "known_error": "On magnetic metals in our tests, it missed measured formation enthalpies by 0.08 eV per atom and volumes by 2% on average. Its competing phases and elements may have used any of our builds. Put on one zero, their energies agreed within 0.13 meV per atom in nine of ten, but about one magnetic run in fifty ended in another state."}, "notes": ["A learned potential took the relaxation's first steps, and DFT finished it. No distortion of lower symmetry was looked for, except any that an order of spins or orbitals brings, so the crystal may be unstable against one.", "The hull is built from a list of measured and predicted phases of these elements, in the same method. Most of those were relaxed by a learned potential and then loosely by DFT, which in a few left the potential's cell as it was.", "In our tests the cohesive energies of 22 transition metals missed by 0.4 eV per atom on average, and a compound carries its elements' errors in proportion.", "The states at the Fermi level are averaged over about 0.1 eV.", "A label such as Co1 counts that element's sites, in the structure's order.", "The formation energy is relative to ferromagnetic fcc Co (lower in r²SCAN than its usual form) and fcc Rh.", "Our list of phases has no other structure of this formula, so none was compared.", "r²SCAN puts the magnetic metals Cr, Fe and Co too low in energy beside many of their compounds, so one that has been made can seem unstable, most of all where that element is among its competing phases. In our tests, the formation energies of CoSb, Co₂P, Zr₂Co, HfCo₂, FeGe, FeSi and Cr₃Si lay about 0.1 to 0.2 eV per atom above measured ones, but those of Pt's alloys with Cr or Fe (CrPt₃, FePt, FePt₃ and Fe₃Pt) lay about as far below.", "The calculation leaves out spin–orbit coupling, which is strong on Rh, and can change or remove the moments, and with them the order and any gap.", "r²SCAN can give a metal moments that are too large, or that the real one lacks, and can choose the wrong order."], "structure": {"cell": {"a": 5.038, "c": 4.063}, "sites": [["Co", "1a", 0, 0, 0], ["Co", "3j", 0.5046, 0.4954, 0], ["Co", "3k", 0.8331, 0.1669, 0.5], ["Rh", "1d", "1/3", "2/3", 0.5]], "relaxed_in": "r²SCAN", "before_relaxation": {"source": "a calculated one from the Alexandria database", "space_group": "P-6m2", "cell": {"a": 5.09, "c": 4.078}, "sites": [["Co", "1a", 0, 0, 0], ["Co", "3j", 0.5051, 0.4949, 0], ["Co", "3k", 0.8331, 0.1669, 0.5], ["Rh", "1d", "1/3", "2/3", 0.5]]}}, "values": {"formation_energy_eV_per_atom": 0.031, "energy_above_hull_meV_per_atom": 39, "cohesive_energy_eV_per_atom": 4.78, "band_gap_eV": 0.0, "states_at_fermi_level_per_eV_per_atom": 0.75, "unenhanced_sommerfeld_coefficient_mJ_per_K2_per_mol_of_atoms": 1.76, "density_g_per_cm3": 9.59, "volume_Å3_per_atom": 11.16, "magnetic_order": "ferromagnetic", "kind_of_order_is_decided_in_this_method": true, "net_moment_μB_per_formula_unit": 13.37, "dimensions_of_bonding": 3, "is_polar": false, "nearest_neighbours_Å": {"Co–Co": 2.45, "Co–Rh": 2.52}, "neighbours": {"Co1": "12 Co (6 at 2.50 and 6 at 2.52 Å) [anticuboctahedron]", "Co2": "10 Co at 2.45 to 2.59 Å and 2 Rh at 2.52 Å [anticuboctahedron]", "Co3": "10 Co (4 at 2.49, 2 at 2.50 and 4 at 2.52 Å) and 2 Rh at 2.52 Å [anticuboctahedron]", "Rh": "12 Co at 2.52 Å [anticuboctahedron]"}, "lowest_mixture_of_other_formulas": [{"formula": "Co", "share_of_atoms": 0.729}, {"formula": "Co7Rh6", "space_group": "R-3m", "share_of_atoms": 0.271, "formation_energy_eV_per_atom": -0.029, "structure_is_from": "our own calculations"}], "energy_above_that_mixture_meV_per_atom": 39}, "notes_on_the_results": {"notes": ["The relaxed crystal is itself among the listed phases, one from Alexandria."]}, "run_times": {"relaxation_and_ground_state": ["The learned potential PET-OMat, first guess at the structure, which DFT may not use (8 atoms): 9 s on 4 vCPUs (AMD EPYC).", "r²SCAN single point, 13 runs (8 atoms): from 11 s (150 k-points, spin-polarised) to 68 s (640 k-points, spin-polarised, light settings) on 4 vCPUs (AMD EPYC), summing to 6.5 min.", "r²SCAN single point, 5 runs (16 atoms, spin-polarised): from 13 s (320 k-points, light settings) to 21 s (576 k-points) on 16 vCPUs (AMD EPYC), summing to 77 s.", "r²SCAN relaxation, 5 runs (spin-polarised): from 9 s (8 atoms, 576 k-points, 2 steps) to 25 s (16 atoms, 320 k-points, 6 steps) on 16 vCPUs (AMD EPYC), summing to 88 s.", "r²SCAN single point with band energies (8 atoms, 1,200 k-points, bands at 209 k-points, spin-polarised): 25 s on 16 vCPUs (AMD EPYC).", "Together these used 77 vCPU-minutes."]}}